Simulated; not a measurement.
{"formula": "TiBO3", "space_group": "C2/c", "property": "shifts of the vibrations at Γ with pressure", "method": {"name": "harmonic modes at Γ, from force constants by displacements in r²SCAN+U, in cells with 2% less and more volume, with the shape and atoms relaxed, in the same magnetic order", "program": "The DFT code, with our own scripts for the modes and their slopes", "known_error": "We haven't tested a magnet's slopes against measurement, but in 14 insulators without moments, half of 62 measured slopes, all under 10 cm⁻¹ per GPa, were met within 0.4."}, "notes": ["A Grüneisen parameter is −d ln ν/d ln V, and a slope is that times the frequency over the bulk modulus, both at zero pressure and 0 K.", "Polar modes are taken at their transverse frequencies.", "In our tests, two codes' Grüneisen parameters differed by up to 0.15 for lines above 170 cm⁻¹, and mostly by up to 0.4 for those from 90 to 150, and none under 90 was compared.", "The cell's angles change too, so the axes' changes needn't add up to the volume's.", "The remaining notes are on the crystal's structure and ground state.", "r²SCAN+U can choose the wrong magnetic order, or give one to a crystal that really has none.", "A U can give moments to a compound with one d electron that really has none, as it does the metal SrVO₃, and VO₂, whose ions really pair.", "With a U, an order of the d orbitals can distort a crystal far more than it really does."], "caution": "Some of these results are doubtful; see the notes after them.", "values": {"highest_mode_slope_cm-1_per_GPa": 4.1, "highest_mode_gruneisen_parameter": 0.61, "least_gruneisen_parameter_of_modes_from_50_cm-1": -0.92, "modes": [{"frequency_cm-1": 213, "symmetry": "Bu", "allowed_in": "infrared", "gruneisen_parameter": -0.92, "slope_cm-1_per_GPa": -1.1, "kinetic_energy_and_motion": "O 59%, Ti 40%"}, {"frequency_cm-1": 225, "symmetry": "Au", "allowed_in": "infrared", "gruneisen_parameter": -0.77, "slope_cm-1_per_GPa": -0.9, "kinetic_energy_and_motion": "O 69%, Ti 30%; turns BO₃ groups"}, {"frequency_cm-1": 249, "symmetry": "Ag", "allowed_in": "Raman", "gruneisen_parameter": 1.43, "slope_cm-1_per_GPa": 1.9, "kinetic_energy_and_motion": "O 87%; shifts BO₃ groups"}, {"frequency_cm-1": 251, "symmetry": "Bg", "allowed_in": "Raman", "gruneisen_parameter": 2.19, "slope_cm-1_per_GPa": 3.0, "kinetic_energy_and_motion": "O 86%; shifts BO₃ groups"}, {"frequency_cm-1": 277, "symmetry": "Bu", "allowed_in": "infrared", "gruneisen_parameter": 0.18, "slope_cm-1_per_GPa": 0.3, "kinetic_energy_and_motion": "O 63%, Ti 34%"}, {"frequency_cm-1": 294, "symmetry": "Au", "allowed_in": "infrared", "gruneisen_parameter": 1.95, "slope_cm-1_per_GPa": 3.1, "kinetic_energy_and_motion": "Ti 83%, O 17%"}, {"frequency_cm-1": 297, "symmetry": "Bu", "allowed_in": "infrared", "gruneisen_parameter": 1.77, "slope_cm-1_per_GPa": 2.9, "kinetic_energy_and_motion": "Ti 69%, O 30%"}, {"frequency_cm-1": 334, "symmetry": "Bg", "allowed_in": "Raman", "gruneisen_parameter": 1.12, "slope_cm-1_per_GPa": 2.0, "kinetic_energy_and_motion": "O 86%"}, {"frequency_cm-1": 344, "symmetry": "Bg", "allowed_in": "Raman", "gruneisen_parameter": 2.2, "slope_cm-1_per_GPa": 4.1, "kinetic_energy_and_motion": "O 96%; turns BO₃ groups"}, {"frequency_cm-1": 373, "symmetry": "Au", "allowed_in": "infrared", "gruneisen_parameter": 1.6, "slope_cm-1_per_GPa": 3.3, "kinetic_energy_and_motion": "Ti 84%; stretches Ti–O"}, {"frequency_cm-1": 376, "symmetry": "Bu", "allowed_in": "infrared", "gruneisen_parameter": 2.83, "slope_cm-1_per_GPa": 5.8, "kinetic_energy_and_motion": "O 50%, Ti 44%; stretches Ti–O"}, {"frequency_cm-1": 395, "symmetry": "Ag", "allowed_in": "Raman", "gruneisen_parameter": 1.95, "slope_cm-1_per_GPa": 4.2, "kinetic_energy_and_motion": "O 98%; turns BO₃ groups"}, {"frequency_cm-1": 396, "symmetry": "Au", "allowed_in": "infrared", "gruneisen_parameter": 1.9, "slope_cm-1_per_GPa": 4.1, "kinetic_energy_and_motion": "Ti 57%, O 39%; stretches Ti–O"}, {"frequency_cm-1": 413, "symmetry": "Bu", "allowed_in": "infrared", "gruneisen_parameter": 2.53, "slope_cm-1_per_GPa": 5.7, "kinetic_energy_and_motion": "O 69%, Ti 22%; turns BO₃ groups"}, {"frequency_cm-1": 493, "symmetry": "Bg", "allowed_in": "Raman", "gruneisen_parameter": 1.47, "slope_cm-1_per_GPa": 4.0, "kinetic_energy_and_motion": "O 77%, B 23%; turns BO₃ groups"}, {"frequency_cm-1": 572, "symmetry": "Bg", "allowed_in": "Raman", "gruneisen_parameter": 0.35, "slope_cm-1_per_GPa": 1.1, "kinetic_energy_and_motion": "O 89%; bends BO₃ groups"}, {"frequency_cm-1": 643, "symmetry": "Au", "allowed_in": "infrared", "gruneisen_parameter": 0.71, "slope_cm-1_per_GPa": 2.5, "kinetic_energy_and_motion": "O 91%; bends BO₃ groups"}, {"frequency_cm-1": 645, "symmetry": "Ag", "allowed_in": "Raman", "gruneisen_parameter": 0.69, "slope_cm-1_per_GPa": 2.4, "kinetic_energy_and_motion": "O 94%; bends BO₃ groups"}, {"frequency_cm-1": 647, "symmetry": "Bu", "allowed_in": "infrared", "gruneisen_parameter": 0.68, "slope_cm-1_per_GPa": 2.4, "kinetic_energy_and_motion": "O 91%; bends BO₃ groups"}, {"frequency_cm-1": 706, "symmetry": "Bu", "allowed_in": "infrared", "gruneisen_parameter": -0.18, "slope_cm-1_per_GPa": -0.7, "kinetic_energy_and_motion": "B 76%, O 23%; bends BO₃ groups"}, {"frequency_cm-1": 745, "symmetry": "Bg", "allowed_in": "Raman", "gruneisen_parameter": 0.01, "slope_cm-1_per_GPa": 0.0, "kinetic_energy_and_motion": "B 59%, O 41%; bends BO₃ groups"}, {"frequency_cm-1": 932, "symmetry": "Ag", "allowed_in": "Raman", "gruneisen_parameter": 0.55, "slope_cm-1_per_GPa": 2.8, "kinetic_energy_and_motion": "O 100%; stretches B–O symmetrically"}, {"frequency_cm-1": 937, "symmetry": "Au", "allowed_in": "infrared", "gruneisen_parameter": 0.57, "slope_cm-1_per_GPa": 2.9, "kinetic_energy_and_motion": "O 99%; stretches B–O symmetrically"}, {"frequency_cm-1": 1205, "symmetry": "Bu", "allowed_in": "infrared", "gruneisen_parameter": 0.67, "slope_cm-1_per_GPa": 4.4, "kinetic_energy_and_motion": "B 75%, O 25%; stretches B–O antisymmetrically"}, {"frequency_cm-1": 1205, "symmetry": "Ag", "allowed_in": "Raman", "gruneisen_parameter": 0.66, "slope_cm-1_per_GPa": 4.3, "kinetic_energy_and_motion": "B 78%, O 22%; stretches B–O antisymmetrically"}, {"frequency_cm-1": 1222, "symmetry": "Bg", "allowed_in": "Raman", "gruneisen_parameter": 0.66, "slope_cm-1_per_GPa": 4.4, "kinetic_energy_and_motion": "B 75%, O 25%; stretches B–O antisymmetrically"}, {"frequency_cm-1": 1225, "symmetry": "Au", "allowed_in": "infrared", "gruneisen_parameter": 0.61, "slope_cm-1_per_GPa": 4.1, "kinetic_energy_and_motion": "B 75%, O 24%; stretches B–O antisymmetrically"}], "bulk_modulus_GPa": 183, "percent_change_of_axes_for_1_percent_of_volume": {"a": 0.22, "b": 0.23, "c": 0.5}}, "structure": {"cell": {"a": 8.184, "b": 4.633, "c": 5.675, "beta": 118.16}, "sites": [["Ti", "4c", 0.25, 0.25, 0], ["B", "4e", 0, 0.2503, 0.25], ["O", "4e", 0, 0.5467, 0.25], ["O", "8f", 0.1458, 0.0997, 0.2514]], "relaxed_in": "r²SCAN+U (U = 1.4 eV on Ti)", "starting_structure": "a measured one from the Crystallography Open Database"}, "ground_state": {"method": "r²SCAN+U", "program": "dft", "energy_above_hull_meV_per_atom": 0, "magnetic_order": "ferromagnetic", "kind_of_order_is_decided_in_this_method": false}, "notes_on_the_results": {"notes": ["Those differ slightly, which adds to the error of any difference between the runs, and can by itself fail a check.", "A separate calculation of its harmonic spectrum, by frozen waves, found no imaginary mode at its own wavevectors.", "The remaining notes are on the crystal's structure and ground state.", "The crystal's relaxation began in space group R-3c with 10 atoms in the primitive cell, and didn't keep that symmetry.", "The magnetic order is undecided, since the lowest states are too close to rank with confidence.", "The gap depends on the order: in r²SCAN+U and on the same k-points, another state, with opposed spins and no net moment, has a gap that is 0.28 eV wider."]}, "run_times": {"this_property": ["r²SCAN+U relaxation in a fixed cell, 7 runs (10 atoms, 400 k-points, spin-polarised): from 10 s (1 step) to 38 s (5 steps) on 16 vCPUs (AMD EPYC), summing to 2.5 min.", "r²SCAN+U finite-difference Γ-point phonons with their ground state, 2 runs (10 atoms, 144 k-points, spin-polarised): 92 s to 1.8 min each on 16 vCPUs (AMD EPYC).", "r²SCAN+U finite-difference Γ-point phonons with their ground state (10 atoms, 144 k-points, spin-polarised): 5.1 min on 16 vCPUs (AMD EPYC).", "Together these used 2.9 vCPU-hours."]}}